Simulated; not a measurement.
{"formula": "Zr2Mn3Ni4", "space_group": "C2/m", "property": "plasma frequency and Fermi velocity", "method": {"name": "r²SCAN", "program": "The DFT code and BoltzTraP2 26.3.1", "known_error": "In our tests on 28 metals, its plasma frequencies missed the measured ones by 13% in the median and were mostly too high, most of all in the magnets Fe and FeSn, at 1.7 and 2.6 times the measured."}, "notes": ["BoltzTraP2 interpolated the bands from 666 irreducible k-points. The sums over the Fermi surface are at 300 K, without spin–orbit coupling. The plasma frequency is Drude's, unscreened. All electrons are taken to have one mean free path λ, which isn't calculated. Correlations that make electrons heavier are left out.", "These are the figures of the magnetic order that is given, and can change much with that order.", "The remaining notes are on the crystal's structure and ground state.", "A non-collinear magnetic order, of which none was calculated, may be lower.", "r²SCAN can give a metal moments that are too large, or that the real one lacks, and can choose the wrong order.", "r²SCAN's large moments on Mn made several metals' volumes over 5% too large in our tests."], "caution": "The crystal's structure or ground state is in some doubt; see the notes after the results.", "values": {"plasma_frequency_eV": 1.69, "rms_fermi_velocity_1e5_m_per_s": 1.47, "resistivity_times_mean_free_path_1e-16_ohm_m2": 27.9, "lowest_plasma_frequency_eV": 1.49, "highest_plasma_frequency_eV": 1.98, "resistivity_times_mean_free_path_along_best_axis_1e-16_ohm_m2": 21.1, "resistivity_times_mean_free_path_along_worst_axis_1e-16_ohm_m2": 35.1}, "structure": {"cell": {"a": 4.798, "b": 8.566, "c": 6.395, "beta": 108.03}, "sites": [["Zr", "4i", 0.3728, 0, 0.7123], ["Mn", "2a", 0, 0, 0], ["Mn", "4e", 0.25, 0.25, 0], ["Ni", "8j", 0.137, 0.1673, 0.3425]], "relaxed_in": "r²SCAN", "starting_structure": "a calculated one, made by putting other elements into a structure from the Materials Project or the Crystallography Open Database and relaxing it with the learned potential PET-OMat"}, "ground_state": {"method": "r²SCAN", "program": "dft", "energy_above_hull_meV_per_atom": 71, "magnetic_order": "antiferromagnetic", "kind_of_order_is_decided_in_this_method": false}, "notes_on_the_results": {"notes": ["The plasma frequency is 1.98 eV at 4° from the normal to the bc plane, 1.55 at 4° from c and 1.49 along b, with a root mean square of 1.69. On their own k-mesh, these sums have 0.71 states per eV and atom at the Fermi level.", "The resistivity times λ is 21.1 × 10⁻¹⁶ Ω m² at 9° from the normal to the bc plane, 31.7 at 9° from c and 35.1 along b, with a harmonic mean of 27.9.", "The remaining notes are on the crystal's structure and ground state.", "The magnetic order is undecided, since the lowest states are too close to rank with confidence.", "In its magnetic order, a distortion shifts atoms by up to 0.09 Å, which is averaged out in the structure that is given."]}, "run_times": {"this_property": ["r²SCAN single point with band energies, 9 runs (18 atoms, 384 k-points, spin-polarised): from 66 s (bands at 95 k-points) to 2.5 min (bands at 160 k-points) on 16 vCPUs (AMD EPYC), summing to 16 min.", "BoltzTraP2, band interpolation and Boltzmann transport, 3 runs (18 atoms, 20 bands): from 5 s (95 irreducible k-points) to 9 s (666 irreducible k-points) on 4 vCPUs (AMD EPYC), summing to 20 s.", "Together these used 4.2 vCPU-hours."]}}